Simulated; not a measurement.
{"formula": "CsYFeCl6", "space_group": "C2", "property": "refractive index and optical absorption", "method": {"name": "r²SCAN+U+rVV10 by independent particles, moved to HSE06's gap, without excitons, local fields, phonons or spin–orbit coupling", "program": "dft", "known_error": "We have no test on magnets, and in our tests on 54 other crystals with direct gaps over 1.2 eV, it missed the refractive index measured below the gap by 3% on average."}, "notes": ["In a magnet one shift for all transitions is crude, and those within an ion's own shell, which colour many such crystals, are missing.", "The onsets share the error of HSE06's gap. In our tests on 44 magnetic insulators of 3d metals, HSE06 missed the measured gap, mostly an edge of absorption, by 0.7 eV on average, and was usually too wide.", "Coordinates of k are in the reciprocal axes of the conventional cell.", "The remaining notes are on the crystal's structure and ground state.", "The crystal's structure is within 0.1 Å of space group P312.", "In our tests on five chlorides and bromides, the gap in r²SCAN with a U was up to 1.5 eV too narrow.", "r²SCAN+U+rVV10 can choose the wrong magnetic order, or give one to a crystal that really has none.", "With a U, an order of the d orbitals can distort a crystal far more than it really does."], "caution": "The crystal's structure or ground state is in some doubt; see the notes after the results.", "values": {"refractive_index_at_long_wavelengths": 1.66, "electronic_permittivity": 2.77, "refractive_index_at_589_nm": 1.69, "refractive_index_at_589_nm_by_polarisation": {"at 25° from c": 1.68, "along b": 1.69, "at 26° from a": 1.69}, "birefringence_at_long_wavelengths": 0.012, "birefringence_at_589_nm": 0.014, "abbe_number": 38, "onset_of_direct_absorption_at_1_per_μm_eV": 5.3, "onset_above_band_gap_eV": 1.44, "onset_of_direct_absorption_at_10_per_μm_eV": 5.78, "direct_absorption_at_589_nm_per_μm": 0, "efficiency_of_an_ideal_solar_cell_0.5_μm_thick_by_direct_absorption_percent": 0.0}, "structure": {"cell": {"a": 6.659, "b": 11.499, "c": 7.714, "beta": 90.46}, "sites": [["Cs", "2a", 0, 0, 0], ["Y", "2b", 0, 0.3319, 0.5], ["Fe", "2b", 0, 0.6678, 0.5], ["Cl", "4c", 0.1311, 0.509, 0.6881], ["Cl", "4c", 0.1723, 0.8131, 0.6883], ["Cl", "4c", 0.1978, 0.1835, 0.6952]], "relaxed_in": "r²SCAN+U+rVV10 (U = 2.5 eV on Fe)", "starting_structure": "a calculated one from the Alexandria database"}, "ground_state": {"method": "r²SCAN+U+rVV10", "program": "dft", "energy_above_hull_meV_per_atom": 50, "magnetic_order": "ferromagnetic", "kind_of_order_is_decided_in_this_method": false}, "notes_on_the_results": {"notes": ["Every transition is moved up by 0.67 eV, which makes the least direct gap 3.87 eV, as in HSE06. That is also its band gap, to within 0.02 eV.", "The transition across r²SCAN+U+rVV10's least direct gap, at a point near k = (0.47, 0.11, −0.44), is forbidden or nearly so: its Kane energy 2|p|²/m is under 0.01 eV. The first transition at that point whose mean Kane energy is 1 eV or more lies 2.84 eV higher.", "Direct absorption that is under 1 per μm, but can still matter in a thick piece, begins at the least direct gap of 3.87 eV.", "Some polarisation reaches 1 per μm at 5.14 eV, and at 5.37 eV all of them do, a spread of 0.23 eV. The first polarisation lies at 42° from a and the last along c, 48° apart. In between, the strongest absorption falls back to 0.66 per μm, at 5.26 eV.", "Up to 11 eV, the mean ε₂, smoothed by 0.1 eV, has peaks of 0.85 at 6.0 eV, 2.7 at 7.0 eV, 3.6 at 8.9 eV and 3.0 at 10.4 eV.", "The remaining notes are on the crystal's structure and ground state.", "The crystal's relaxation began in space group P312 with 9 atoms in the primitive cell, and didn't keep that symmetry.", "The magnetic order is undecided, since the lowest states are too close to rank with confidence.", "The gap depends on the order: in r²SCAN+U+rVV10 and on the same k-points, another state, with opposed spins and no net moment, has a gap that is 0.06 eV wider."]}, "run_times": {"this_property": ["HSE06 single point with band energies (9 atoms, 3×3×3 k-mesh, bands at 8 k-points, spin-polarised): 82 s on 16 vCPUs (Intel Xeon).", "r²SCAN+U+rVV10 single point with independent-particle optics (9 atoms, 180 k-points, 103 bands, k·p interpolation between the k-points, spin-polarised): 85 s on 16 vCPUs (Intel Xeon).", "r²SCAN+U+rVV10 single point with independent-particle optics (9 atoms, 180 k-points, 1 k-point for the optics, 32 empty bands, spin-polarised): 2.0 min on 16 vCPUs (Intel Xeon).", "Together these used 77 vCPU-minutes."]}}